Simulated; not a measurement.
{"formula": "Al4(P2S6)3", "space_group": "C2", "property": "refractive index and optical absorption", "method": {"name": "r²SCAN+rVV10 by independent particles, moved to HSE06's gap, without excitons, local fields, phonons or spin–orbit coupling", "program": "dft", "known_error": "In our tests on 54 crystals with direct gaps over 1.2 eV, it missed the refractive index measured below the gap by 3% on average, while Abbe numbers were about a quarter too high, and absorption near the edge was often only half the measured."}, "notes": ["Local fields would lower the index and the absorption most for light polarised perpendicular to its layers. In our tests on four layered semiconductors, that index less the one within the layers was 0.2 to 0.6 too high, so a large birefringence may be half the real one, and a small one many times too small or of the wrong sign.", "The onsets share the error of HSE06's gap. In our tests on 150 semiconductors to which it gave 1 to 4 eV, HSE06 missed the measured gap by 0.3 eV on average, and was up to about 1 eV too narrow in ionic ones.", "Coordinates of k are in the reciprocal axes of the conventional cell.", "The remaining notes are on the crystal's structure and ground state.", "The gap in r²SCAN+rVV10 is typically 20 to 30% too narrow, by our tests."], "structure": {"cell": {"a": 17.579, "b": 10.152, "c": 6.72, "beta": 106.93}, "sites": [["Al", "2a", 0, 0, 0], ["Al", "2a", 0, 0.3489, 0], ["Al", "4c", 0.1741, 0.5222, 0.0011], ["P", "4c", 0.015, 0.6827, 0.1686], ["P", "4c", 0.1462, 0.1757, 0.8327], ["P", "4c", 0.1881, 0.1874, 0.1693], ["S", "4c", 0.08, 0.8466, 0.2535], ["S", "4c", 0.0773, 0.0158, 0.7556], ["S", "4c", 0.0784, 0.1773, 0.2327], ["S", "4c", 0.0853, 0.5127, 0.2326], ["S", "4c", 0.087, 0.6712, 0.7557], ["S", "4c", 0.0859, 0.3555, 0.7675], ["S", "4c", 0.246, 0.3584, 0.2469], ["S", "4c", 0.2467, 0.1782, 0.7478], ["S", "4c", 0.2485, 0.5214, 0.7483]], "relaxed_in": "r²SCAN+rVV10", "starting_structure": "a calculated one from the Materials Project"}, "values": {"refractive_index_at_long_wavelengths": 2.46, "electronic_permittivity": 6.06, "refractive_index_at_589_nm": 2.58, "refractive_index_at_589_nm_by_polarisation": {"perpendicular to the ab plane": 2.29, "along a": 2.71, "along b": 2.72}, "birefringence_at_long_wavelengths": 0.362, "birefringence_at_589_nm": 0.428, "abbe_number": 17, "onset_of_direct_absorption_at_1_per_μm_eV": 3.47, "onset_above_band_gap_eV": 0.26, "onset_of_direct_absorption_at_10_per_μm_eV": 4.05, "direct_absorption_at_589_nm_per_μm": 0, "efficiency_of_an_ideal_solar_cell_0.5_μm_thick_by_direct_absorption_percent": 1.6}, "ground_state": {"method": "r²SCAN+rVV10", "program": "dft", "energy_above_hull_meV_per_atom": 0, "magnetic_order": "none"}, "notes_on_the_results": {"notes": ["Every transition is moved up by 0.66 eV, which makes the least direct gap 3.21 eV, as in HSE06. That is also its band gap, to within 0.02 eV.", "The transition across r²SCAN+rVV10's least direct gap, at a point near k = (0, 0, 0.4), is weak: its Kane energy 2|p|²/m is 0.06 eV, as a mean over polarisations. The first transition at that point whose mean Kane energy is 1 eV or more lies 1.04 eV higher.", "Some polarisation reaches 1 per μm at 3.42 eV, and at 3.76 eV all of them do, a spread of 0.35 eV. The first polarisation lies at 6° from a and the last perpendicular to the ab plane, 84° apart.", "Up to 10 eV, the mean ε₂, smoothed, has peaks of 10 at 6.2 eV and 9.1 at 8.3 eV."]}, "run_times": {"this_property": ["HSE06 single point with band energies (28 atoms, 30 k-points, bands at 3 k-points): 42 s on 32 vCPUs (AMD EPYC).", "r²SCAN+rVV10 single point with independent-particle optics, 2 runs (28 atoms, 36 k-points): 29 s (1 k-point for the optics, 51 empty bands) and 3.2 min (110 empty bands) on 16 vCPUs (AMD EPYC).", "Together these used 81 vCPU-minutes."]}}